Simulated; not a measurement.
{"formula": "AlCrMoO6", "space_group": "P4_2nm", "property": "electric field gradients and quadrupole couplings", "method": {"name": "r²SCAN+U (U = 1 eV on Cr and 2.7 eV on Mo)", "program": "dft", "known_error": "In our tests on 74 crystals, none a known magnet or with a U, 83 quadrupole couplings lay typically 10% from the measured ones, but small ones can be far off, and in four salts with nearly degenerate d orbitals Fe's Mössbauer splittings were mostly 1.6 to 3 times too large."}, "notes": ["The gradients are for atoms at rest. Vzz is the tensor's principal value of largest size. A coupling is the size of eQVzz/h, for the isotope's tabulated quadrupole moment Q (Stone, IAEA, INDC(NDS)-0833, 2021). A site's number counts its element's sites in the structure's order.", "The gradients are those of the magnetic state, whose order, uneven filling of the orbitals or slight distortion can give a site a gradient or an asymmetry that the structure's symmetry forbids. Where it makes a site's atoms differ, the largest is given. An NQR line leaves out the hyperfine field of that order, which would split it.", "The remaining notes are on the crystal's structure and ground state.", "In our tests on oxides, the gap in r²SCAN with a U missed measured ones by 0.5 eV on average, and was about as often too wide as too narrow.", "r²SCAN+U can choose the wrong magnetic order, or give one to a crystal that really has none."], "caution": "Some of these results are doubtful; see the notes after them.", "values": {"sites": {"Al": {"Vzz_1e21_V_per_m2": 0.55, "asymmetry": 0.56, "Vzz_axis": "at right angles to c (towards a neighbouring O)", "isotope": "27Al", "quadrupole_coupling_size_MHz": 1.95, "highest_NQR_line_MHz": 0.555}, "Cr": {"Vzz_1e21_V_per_m2": 0.17, "asymmetry": 0.52, "isotope": "53Cr", "quadrupole_coupling_size_MHz": 0.617, "highest_NQR_line_MHz": 0.322}, "Mo": {"Vzz_1e21_V_per_m2": -3.03, "asymmetry": 0.69, "isotope": "95Mo", "quadrupole_coupling_size_MHz": 1.61, "highest_NQR_line_MHz": 0.449}, "O1": {"Vzz_1e21_V_per_m2": 3.34, "asymmetry": 0.69, "isotope": "17O", "quadrupole_coupling_size_MHz": 2.07, "highest_NQR_line_MHz": 0.575}, "O2": {"Vzz_1e21_V_per_m2": -4.57, "asymmetry": 0.7, "isotope": "17O", "quadrupole_coupling_size_MHz": 2.83, "highest_NQR_line_MHz": 0.787}, "O3": {"Vzz_1e21_V_per_m2": -4.01, "asymmetry": 0.9, "isotope": "17O", "quadrupole_coupling_size_MHz": 2.48, "highest_NQR_line_MHz": 0.668}}}, "structure": {"cell": {"a": 4.533, "c": 8.722}, "sites": [["Al", "2a", 0, 0, 0], ["Cr", "2a", 0, 0, 0.3298], ["Mo", "2a", 0, 0, 0.663], ["O", "4c", 0.191, 0.191, 0.8325], ["O", "4c", 0.1969, 0.1969, 0.1598], ["O", "4c", 0.2025, 0.2025, 0.5061]], "relaxed_in": "r²SCAN+U (U = 1 eV on Cr and 2.7 eV on Mo)", "starting_structure": "a calculated one from the Alexandria database"}, "ground_state": {"method": "r²SCAN+U", "program": "dft", "energy_above_hull_meV_per_atom": 33, "magnetic_order": "antiferromagnetic"}, "notes_on_the_results": {"notes": ["By Löwdin's projections, Al's p orbital along the axis of Vzz holds 0.44 electrons, and the two across it 0.43 each on average. These counts move charge from anions to cations, so they compare only between sites with like neighbours, and to about 0.03 electron. In our tests an imbalance of under 0.2 electron followed the gradient poorly.", "Where the asymmetry is near 1, Vzz's sign and axis say little."]}, "run_times": {"this_property": ["r²SCAN+U single point with electric field gradients (18 atoms, 192 k-points, spin-polarised): 27 s on 16 vCPUs (AMD EPYC).", "r²SCAN+U single point (18 atoms, 192 k-points, spin-polarised): 27 s on 16 vCPUs (AMD EPYC).", "Together these used 14 vCPU-minutes."]}}